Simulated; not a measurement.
{"step": "H2O* → OH* + H*", "covered_by": "Si*, 18 in the cell, or 16.1 a nm²", "face": "CoSi₂(111)", "about": "Part of a network of reactions for the thermal atomic layer deposition of CoSi2 on itself. The slab was cut from the crystal at rev-vdW-DF2's lattice (a = 5.349 Å), and is 10.7 Å thick, with its lowest 50% of atoms held and Si outermost. In rev-vdW-DF2 it had the lowest surface energy of 18 endings of 9 low-index faces that aren't polar, each in its smallest cell, at chemical potentials midway between those of the film's equilibria with its two neighbouring solids. In rev-vdW-DF2's tests of this slab with Cl, CO and an adatom, a finer k-mesh than the energies' moved an energy of adsorption by up to 0.02 eV (1.6%), a wider cell (where the site was the same) by 0.01 eV (1.2%), and more held layers by 0.09 eV (7.5%), where the percentages are of those energies' mean size.", "method": "Plane-wave PAW DFT in our DFT code. rev-vdW-DF2 made the structures and vibrations, from starts that learned potentials proposed, and r²SCAN+rVV10, optB88-vdW and RPBE are single points on those structures. optB88-vdW is close kin to rev-vdW-DF2, so their agreement shows little. RPBE has no dispersion, so it binds large fragments too weakly, to the slab and to each other. A star marks what is adsorbed. Energies are electronic, with no zero-point energy unless they say so. PET-MAD ran with D3 dispersion. The slab is Co36Si72, with its lowest 54 atoms held, in a cell of 1.12 nm² by 27.5 Å, with a dipole correction. Its k-mesh is 2×2 shifted for structures and 3×3 shifted for energies, which are extrapolated from a Gaussian smearing of 0.2 eV. Each energy had a search for lower electronic states. rev-vdW-DF2's also tested for a magnet, and the other methods have spin only where it found one. In a bond or a structure the slab's atoms are marked (s) and the layer's (l), and z is from the slab's highest atom under the layer alone. Atoms count as bonded within 1.22 times the sum of their covalent radii plus 0.1 Å, and hollows of different stacking aren't told apart. Wavenumbers are with the slab held still, so by the reduced mass the stretch of a bond to one of its atoms is too low, by up to about half where that atom is much the lighter. The layer is held still too, so the stretch of a heavy atom's bond to one of its light atoms can be several times too low. The layer serves as the surface. Its atoms stay near their places in the lowest arrangement found in which all touch the slab, and none of the slab's moves by over about 1.8 Å. Each energy is taken against that layer alone. Whatever the equation names is added to the whole layer. Whether such a layer would form, or last at a process's temperature, isn't tested here. Each reactant and product is at its lowest found, in a cell of its own with the whole layer.", "the_layer_alone_in_rev-vdW-DF2": {"copies_by_their_bonds": {"Si to 1 Si": 9, "Si to 1 Co and 3 Si": 9}, "contacts_of_bonding_length_between_copies": {"Si–Si": 27}}, "search": "The learned potential PET-MAD began 18 scans and 40 guesses with the bonds half made, and refined the lowest. DFT tried 1 of its lowest paths, and a lower one may exist. Moves between sites are taken to be faster than the step.", "known_errors": ["Against 15 barriers of small molecules on Ru, Rh, Ir and NiAl, derived from measurements (three are those of functionals that match molecular beams, one of them RPBE), the mean absolute error was 0.41 eV (46% of the mean size) in rev-vdW-DF2, 0.50 (55%) in r²SCAN+rVV10, 0.35 (39%) in optB88-vdW and 0.16 (18%) in RPBE. On average rev-vdW-DF2 put the 7 from the gas 0.56 eV (77%) too low, the 5 splittings on the surface 0.29 eV (31%) too low and the 3 recombinations 0.28 eV (22%) too high. In rev-vdW-DF2, 29 differences between them of over 0.2 eV (0.87 on average) were 58% off, and 86% had the right sign. So rev-vdW-DF2 missed our pass mark (0.2 eV and 25%, with differences under 50% off and 85% right in sign). RPBE met it. Trends between faces are barely tested. No measured case had a halogen, a precursor or a large ligand, or was on Mo or a silicide.", "That check is of clean faces. Among spectators only two values were checked, water's binding among O on Ru and CO's barrier to burning among O on Rh (with 0.44 of a layer, against the measured 0.5), and the mean absolute error was 0.18 eV (20% of the mean size) in rev-vdW-DF2, 0.33 (37%) in r²SCAN+rVV10, 0.18 (21%) in optB88-vdW and 0.27 (30%) in RPBE. These are too few for a pass.", "A lower arrangement may exist. A fragment that is no step's reactant has seldom had such a start.", "Of 161 random states and tops on covered faces, a search twice as long from another seed found one lower by over 0.1 eV for 29 (18%), by 1.12 eV at most, and only a higher one for 25. It found one for 1 of the 2 that had none.", "In 14 random cases with no spin in the narrower cells, VASP's r²SCAN+rVV10 gave the saddles' heights over their two ends within 0.008 eV of this program's on average (1.0% of their mean size), and 0.04 eV at worst."], "outcome": "The top is a saddle that was converged on DFT's forces, with a negative curvature along its mode. DFT relaxations from its two sides gave the structures before and after it. Those could stop at 0.05 eV/Å, so either may be a shelf and no true minimum.", "top_above_the_reactants_eV": {"covered": {"rev-vdW-DF2": 0.27, "r²SCAN+rVV10": 0.13, "optB88-vdW": 0.3, "RPBE": 0.49, "range": "0.36 eV, 121% of their mean size (0.17 eV without RPBE)"}, "clean": {"rev-vdW-DF2": 0.38, "r²SCAN+rVV10": 0.38, "optB88-vdW": 0.4, "RPBE": 0.47}}, "top_above_the_free_molecule_eV": {"covered": {"rev-vdW-DF2": 0.1, "r²SCAN+rVV10": -0.06, "optB88-vdW": 0.11, "RPBE": 0.54, "range": "0.60 eV, 296% of their mean size (0.17 eV without RPBE)", "signs": "differ"}, "clean": {"rev-vdW-DF2": 0.03, "r²SCAN+rVV10": -0.08, "optB88-vdW": 0.08, "RPBE": 0.45}}, "top_above_the_products_eV": {"covered": {"rev-vdW-DF2": 1.54, "r²SCAN+rVV10": 1.68, "optB88-vdW": 1.64, "RPBE": 1.6, "range": "0.14 eV, 9% of their mean size (0.14 eV without RPBE)"}, "clean": {"rev-vdW-DF2": 1.09, "r²SCAN+rVV10": 1.25, "optB88-vdW": 1.15, "RPBE": 1.1}}, "reaction_energy_eV": {"covered": {"rev-vdW-DF2": -1.26, "r²SCAN+rVV10": -1.55, "optB88-vdW": -1.34, "RPBE": -1.11, "range": "0.44 eV, 33% of their mean size (0.29 eV without RPBE)", "signs": "agree"}, "clean": {"rev-vdW-DF2": -0.71, "r²SCAN+rVV10": -0.87, "optB88-vdW": -0.75, "RPBE": -0.63}}, "rise_of_the_top_from_the_clean_face_eV": {"rev-vdW-DF2": 0.07, "r²SCAN+rVV10": 0.02, "optB88-vdW": 0.03, "RPBE": 0.09, "range": "0.07 eV, of values near zero (0.05 eV without RPBE)", "signs": "too near zero to tell"}, "rates": {"about": "By transition-state theory, at kT/h over the highest in free energy of the top and the two sides, with no tunnelling, diffusion or count of equivalent paths. Where two fragments meet, a constant is per site, and is to be multiplied by both coverages. The adsorbate's atoms vibrate harmonically on a rigid slab, with imaginary modes and those under 50 cm⁻¹ raised to that, which understates the entropy of what is loosely bound. They leave out the layer's own vibrations and the entropy of its arrangements.", "°C": [200, 300, 400], "forward": {"rev-vdW-DF2_zero_point_change_to_the_top_eV": -0.11, "rev-vdW-DF2_prefactor_over_the_top_at_300_°C_per_s": "3.7e+10", "log10_rate_constant_per_s": {"rev-vdW-DF2": [9.0, 9.2, 9.3], "r²SCAN+rVV10": [10.4, 10.4, 10.4], "optB88-vdW": [8.6, 8.9, 9.1], "RPBE": [6.6, 7.2, 7.7], "range": [3.8, 3.2, 2.7], "range_without_RPBE": [1.8, 1.5, 1.3]}}, "backward": {"rev-vdW-DF2_zero_point_change_to_the_top_eV": -0.05, "rev-vdW-DF2_prefactor_over_the_top_at_300_°C_per_s": "2.0e+12", "log10_rate_constant_per_s": {"rev-vdW-DF2": [-3.6, -0.8, 1.2], "r²SCAN+rVV10": [-5.1, -2.1, 0.1], "optB88-vdW": [-4.7, -1.7, 0.4], "RPBE": [-4.3, -1.4, 0.7], "range": [1.5, 1.3, 1.1], "range_without_RPBE": [1.5, 1.3, 1.1]}}, "from_the_gas": {"about": "Of an ideal gas that is trapped at every collision, and then either leaves or takes this step, on 15 sites a nm².", "collisions_per_site_and_s_at_10_Pa": [19000.0, 17000.0, 16000.0], "log10_chance_per_collision": {"rev-vdW-DF2": [-3.4, -3.3, -3.2], "r²SCAN+rVV10": [-1.8, -2.0, -2.1], "optB88-vdW": [-3.5, -3.4, -3.3], "RPBE": [-8.1, -7.2, -6.5], "range": [6.3, 5.2, 4.4], "range_without_RPBE": [1.7, 1.4, 1.2]}}}, "in_rev-vdW-DF2": {"apart": {"H2O*": "no bond to the slab", "H*": "H to 1 Si", "OH*": "O to 1 Si"}, "along_the_path": {"before": {"eV_against_the_top_on_the_structures_mesh": -0.26, "parting_O1–H2_Å": 0.99, "bonded": "O to 1 Si"}, "top": {"eV_against_the_top_on_the_structures_mesh": 0.0, "parting_O1–H2_Å": 1.27, "bonded": "O to 1 Si; H to 1 Si"}, "after": {"eV_against_the_top_on_the_structures_mesh": -1.53, "parting_O1–H2_Å": 3.77, "bonded": "O to 1 Si; H to 1 Si"}}, "at_the_top": {"bonds_to_the_slab_Å": {"O1–Si(l)": [1.82], "H2–Si(l)": [1.89]}, "own_bonds_Å": {"O1–H3": 0.98}, "bader_charge_e": -0.41, "bader_charges_e": {"O1": -1.25, "H2": 0.27, "H3": 0.58}, "work_function_eV": {"the_layer_alone": 5.13, "with_it": 4.7}, "wavenumbers_cm-1": "1224i 138 282 421 475 802 956 1226 3524", "structure_Å": "O1 0.00 0.00 4.06; H2 -1.24 0.07 3.79; H3 0.13 -0.86 4.52; Si(l) 0.84 0.12 2.46; Si(l) -2.73 0.11 2.64"}}, "notes": ["H2O* is bound differently on the clean face (O to 1 Si), so the two faces' values are of unlike states."], "run_times": ["a search for a fragment's layers with the learned potential PET-MAD (134 atoms): 4,875 s on 16 vCPUs (AMD EPYC).", "anneals by molecular dynamics, and relaxations with a learned potential, and not DFT (126 atoms): 145 s on one shared H100.", "relaxations with a learned potential, and not DFT (126 atoms): 2 s on one shared H100.", "rev-vdW-DF2 relaxation of a slab in our DFT code, 3 runs (126 atoms): 55 to 214 s each on 16 vCPUs (AMD EPYC, Intel Xeon).", "rev-vdW-DF2 single point on a slab in our DFT code, with a search for lower electronic states, 3 runs (126 to 129 atoms): 25 to 657 s each on 16 vCPUs (AMD EPYC).", "a search for a fragment's poses with the learned potential PET-MAD (129 atoms): 243 s on 16 vCPUs (AMD EPYC).", "a search for a step's saddles with the learned potential PET-MAD (129 atoms): 1,109 s on 16 vCPUs (AMD EPYC).", "rev-vdW-DF2 search for a saddle and its ends in our DFT code, with the learned potential PET-MAD choosing the steps (129 atoms): 327 s on 16 vCPUs (AMD EPYC).", "r²SCAN+rVV10 single point on a slab in our DFT code, with a search for lower electronic states, 2 runs (126 to 129 atoms): 173 to 188 s each on 16 vCPUs (AMD EPYC).", "optB88-vdW single point on a slab in our DFT code, with a search for lower electronic states, 2 runs (126 to 129 atoms): 59 to 78 s each on 16 vCPUs (AMD EPYC).", "RPBE single point on a slab in our DFT code, with a search for lower electronic states, 2 runs (126 to 129 atoms): 57 to 60 s each on 16 vCPUs (AMD EPYC).", "rev-vdW-DF2 force constants of an adsorbate by finite differences in our DFT code (129 atoms): 303 s on 16 vCPUs (AMD EPYC)."]}